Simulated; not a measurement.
{"formula": "In3TaO7", "space_group": "P-1", "property": "band gap under pressure", "method": {"name": "r²SCAN, from cells of slightly less and more volume with the shape and atoms relaxed, at 0 K", "program": "dft", "known_error": "In our tests of r²SCAN on nine mostly stiff crystals without moments, the gap's dE/d ln V was on average 1.0 eV from the measured one and its dE/dP 7 meV per GPa, though a soft crystal's error per GPa can be many times that."}, "notes": ["The slopes leave out spin–orbit coupling, which can change them.", "The remaining notes are on the crystal's structure and ground state.", "The gap of an oxide of Zn, Cd, In or tetravalent Sn in r²SCAN is often half the real one."], "caution": "Some of these results are doubtful; see the notes after them.", "values": {"gap_slope_with_pressure_meV_per_GPa": null, "gap_slope_with_log_volume_eV": null, "least_direct_gap_slope_with_log_volume_eV": null, "hydrostatic_bulk_modulus_GPa": 162}, "structure": {"cell": {"a": 6.223, "b": 6.208, "c": 7.402, "alpha": 89.04, "beta": 73.77, "gamma": 81.52}, "sites": [["In", "2i", 0.0059, 0.536, 0.2541], ["In", "2i", 0.4524, 0.2628, 0.8995], ["In", "2i", 0.468, 0.2737, 0.3813], ["Ta", "1a", 0, 0, 0], ["Ta", "1b", 0, 0, 0.5], ["O", "2i", 0.0533, 0.9033, 0.2358], ["O", "2i", 0.0576, 0.2922, 0.0301], ["O", "2i", 0.0913, 0.2907, 0.4412], ["O", "2i", 0.3195, 0.901, 0.4732], ["O", "2i", 0.3409, 0.4368, 0.6693], ["O", "2i", 0.3558, 0.4787, 0.1609], ["O", "2i", 0.3571, 0.933, 0.8883]], "relaxed_in": "r²SCAN", "starting_structure": "a calculated one from the Alexandria database"}, "ground_state": {"method": "r²SCAN", "program": "dft", "energy_above_hull_meV_per_atom": 99, "band_gap_eV": 2.16, "band_gap_with_spin_orbit_eV": 2.15, "magnetic_order": "none"}, "notes_on_the_results": {"notes": ["With 2% less and more volume (steps of 0.02 in ln V), and the shape and atoms relaxed, the pressure changes by +3.48 and −2.99 GPa, which is a bulk modulus of 162 GPa. Each 1% of volume changes a by 0.22%, b by 0.33% and c by 0.33%, and the angles too.", "The r²SCAN gap changes by +14 meV when squeezed and by −42 meV when stretched. Those make no single slope. The squeezed side alone gives a dE/d ln V of −0.72 eV and the stretched side −2.08, and neither counts as a result.", "The least direct gap changes by +14 meV when squeezed and by −23 meV when stretched. Those make no single slope. The squeezed side alone gives a dE/d ln V of −0.72 eV and the stretched side −1.16, and neither counts as a result.", "The remaining notes are on the crystal's structure and ground state.", "Learned potentials relaxed some other structures of this formula and put them higher, and DFT didn't calculate them, so one may still be lower."]}, "run_times": {"this_property": ["r²SCAN relaxation in a fixed cell, 11 runs (22 atoms, 144 k-points): from 26 s (3 steps) to 48 s (5 steps) on 16 vCPUs (AMD EPYC), summing to 7.1 min.", "r²SCAN single point with band energies, 3 runs (22 atoms, 36 k-points): from 10 s (bands at 83 k-points) to 16 s (bands at 82 k-points) on 16 vCPUs (AMD EPYC), summing to 39 s.", "Together these used 2.1 vCPU-hours."]}}